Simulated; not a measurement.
{"formula": "PdAuGa3", "space_group": "Immm", "property": "optical response and colour of a metal", "method": {"name": "r²SCAN", "program": "dft", "known_error": "In our tests on 21 metals, its reflectance near 633 nm missed the measured one by 4 percentage points in the median, but by 19 to 28 in copper, TiN and AuAl₂, and in an earlier test by 38 in VN."}, "notes": ["The spectrum is that of independent particles, without local fields or spin–orbit coupling. The free electrons' damping isn't calculated, but taken as 0.1 eV. The transitions between bands are smeared by 0.1 eV, and their lifetimes, which would smooth peaks and dips, are left out.", "A reflectance is a flat surface's at normal incidence, and the colour is that of its mirror reflection in daylight. They and ε are means over polarisations. The film is free-standing and has that mean ε, and the sunlight is AM1.5G. The sphere is far smaller than the wavelength, and a value for a range is a mean over photon energy.", "r²SCAN puts the filled d bands of Au too high, so any transitions from them begin too low, in a true metal by some tenths of an eV.", "The lowest plasmon is taken as the first energy at which ε₁ rises through zero with an ε₂ under 2, or under 5 if that zero is sharp. The strongest peak of energy loss can lie far higher. Over 8 eV ε₁ often grazes zero, so the plasmon can be many eV wide, and another zero could have counted. Its energy hasn't been tested against measurement."], "values": {"unscreened_plasma_energy_of_free_electrons_eV": 5.89, "least_unscreened_plasma_energy_over_polarisations_eV": 4.79, "polarisation_of_plasmon_and_onset": "along a", "lowest_plasmon_eV": 14.5, "interband_onset_eV": null, "reflectance_percent": {"450 nm": 67, "550 nm": 72, "633 nm": 72, "650 nm": 72}, "permittivity_at_633_nm": {"ε1": -16, "ε2": 26}, "interband_ε2": {"0.5 eV": 104, "0.75 eV": 60, "1 eV": 56, "1.25 eV": 41, "1.5 eV": 32, "2 eV": 25, "3 eV": 11, "5 eV": 5.7}, "plasmonic_quality_−ε1/ε2_at_633_nm": 0.6, "colour_CIELAB": {"L*": 88, "a*": -1, "b*": 4, "C*": 4}, "sunlight_absorbed_by_an_opaque_piece_percent": 26, "daylight_through_a_10_nm_film_percent": 17, "width_of_hyperbolic_range_eV": 0.0, "absorption_of_a_small_sphere_in_water_um2_per_um3": {"400 to 700 nm": 13, "700 to 1350 nm": 2.7}, "mean_interband_ε2_from_800_to_2500_nm": 55}, "structure": {"cell": {"a": 3.938, "b": 7.76, "c": 11.123}, "sites": [["Pd", "4i", 0, 0, 0.2276], ["Au", "4g", 0, 0.192, 0], ["Ga", "4j", 0.5, 0, 0.3791], ["Ga", "8l", 0, 0.2912, 0.3454]], "relaxed_in": "r²SCAN", "starting_structure": "a calculated one from the Alexandria database"}, "ground_state": {"method": "r²SCAN", "program": "dft", "energy_above_hull_meV_per_atom": 67, "magnetic_order": "none"}, "notes_on_the_results": {"notes": ["The free electrons' plasma energy is 5.89 eV (7.4 along a, 5.1 along b and 4.8 along c). The plasmon is given for light polarised along a, where the crystal conducts best. With the transitions between bands, the lowest plasmon lies at 14.50 eV, where that polarisation's ε₁ rises through zero and ε₂, with the free electrons' part, is 1.0.", "For light polarised along a, the ε₂ of the transitions between bands is already over 1 at 0.3 eV, the lowest energy that is looked at, so no onset is given. A clear window, in which it stays under 1 just above the plasmon, is looked for only where the plasmon lies under 5 eV.", "At 633 nm, depending on the polarisation, it reflects 78% along a, 69% along b and 70% along c, a contrast of 9 points.", "The absorption of a small sphere of it in water has no strong, clear peak between 0.5 and 5 eV, but rises to 93 μm² per μm³ by 5 eV. The sphere's plasmon needs ε₁ near −3.5 and a small ε₂."]}, "run_times": {"this_property": ["r²SCAN single point with independent-particle optics (10 atoms, 400 k-points, 100-point k-mesh for the optics, 139 bands, k·p interpolation between the k-points): 2.1 min on 4 vCPUs (AMD EPYC)."]}}